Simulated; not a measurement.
{"material": "amorphous SiO₂/largely crystalline HfO₂ with an oxide layer of 75% Sc and 25% P", "family": "dipole layers between amorphous silica and largely crystalline hafnia", "design": {"dopant": "P", "codopant": "Sc", "share": 75}, "added_cations_1e14_per_cm2": {"P": 1.81, "Sc": 5.44}, "method": "Learned potentials made this structure. NEP89 quenched the two films, and PET-MAD relaxed them, and then, with every mass set to 25 u, melted the middle of the stack at 5000 K, held it at 3200 K for 4.5 ps, cooled it to 1400 K in 9 ps and then to 100 K, and relaxed it. r²SCAN at 500 eV (PAW, Γ point, dipole correction) then relaxed it for up to 12 steps, towards 0.12 eV/Å. Atoms tagged 0 stayed where the potentials put them, and those tagged 2 moved as one body. The undoped stacks' and crystalline oxides' values were calculated beforehand in the DFT code, with the same PAW files. A threshold shift is the vacuum step of a blank, which is the same stack with a layer of HfO₂, less this stack's. In trials with P alone, no chain of bonds joined the silica to the hafnia in 3 of 16 cells. The shift of such a cell is that of two separate faces with the oxide between them, and not of a bonded gate stack.", "check_against_measurements": "This method missed its check: for six elements, differences between mean shifts were 0.32 V off, where 0.25 was allowed and predicting no change gives 0.44. That supports a large change's direction, and not its size. The other quantities are unchecked. No measured shift was compared for P. Measured with Sc alone, in other stacks: −0.05 V for a whole film of its oxide, with fixed charge taken out (Adachi et al., ECS Transactions 11(4), 157, 2007).", "limits": "There is no silicon channel, gate metal or fixed charge, and the layer was put at the interface by hand. The potentials have no explicit long-range electrostatics. PET-MAD's energies favour large dipoles more than r²SCAN's do, so it probably exaggerates differences between layers. The slab's free faces can set its gap. The melt's height is fixed by an assumed volume for each oxide, which the added thickness mostly repeats.", "note": "This is one small glass. Its step scatters from glass to glass by 0.6 to 1.2 V, depending on the layer, so only the mean of many is a prediction. A state's shares are as the DFT code divides it among the atoms, and another division would give other shares.", "zero_of_the_shifts": "The blank only adds HfO₂ to HfO₂, which should shift nothing, yet its vacuum step lies 0.26 ± 0.05 V from that of the stack with no layer, for an unknown cause. So the zero of these shifts is unsure by about that much, and those from the blank were mostly more negative than the measured ones. This layer's mean shift is negative from the blank and positive from the stack with no layer, so the calculation doesn't show which way it moves a threshold.", "threshold_shift_of_all_cells_V": {"mean": -0.219, "standard_error": 0.077, "cells": 128, "mean_from_the_stack_with_no_layer": 0.046}, "r2SCAN": {"vacuum_step_hafnia_less_silica_eV": -2.161, "slab_gap_eV": 3.65, "highest_filled_state_shares": {"O": 0.96, "Si": 0.04, "Hf": 0.0, "Sc": 0.0, "P": 0.0}, "lowest_empty_state_shares": {"O": 0.39, "Si": 0.0, "Hf": 0.61, "Sc": 0.0, "P": 0.0}, "threshold_shift_V": 0.307, "largest_force_left_eV_per_angstrom": 0.098, "dopants": {"P": {"effective_coordination_number": 3.98, "oxygen_bond_angstrom": 1.536, "share_of_its_oxygens_on_Si": 0.0, "share_of_its_oxygens_on_Hf": 0.5}, "Sc": {"effective_coordination_number": 4.9, "oxygen_bond_angstrom": 2.077, "share_of_its_oxygens_on_Si": 0.52, "share_of_its_oxygens_on_Hf": 0.48}}, "Si_O_Si_bridges": 42, "oxygens_on_one_Si": 13, "O_O_bonds": 0}, "structure_from_the_learned_potentials": {"cell_angstrom": [10.5, 10.5, 29.0], "elements": "O O O O O O O O O O Si O O Si O Si O Si Si Si O O Si O Si Si O O O O O O O O O Si Si Si Si O O O O Si Si Si Si O O O O O O Si O Si Si Si O Si Si O O O Si O O O O O O O Hf O O Hf O O O Hf Hf O Hf O Hf Hf Hf Hf O Hf O O Hf O O O Hf Hf Hf O O O O O O O O O O O O Hf Hf O Hf Hf O O O Hf O O Hf O O O O O Hf O O O O O O Hf O O Hf O O O O Hf Sc O O Sc Sc O O O P O Sc O O O O P O O O O Sc Sc", "tags": "0000001010011001100101110011100000010111111100110101001010111010101111111112112222111122112121221122222111122212112212111111212121221221221122221111111111111111111111", "positions_angstrom": [[5.554, 1.892, 6.276], [6.562, 4.452, 5.768], [10.26, 9.547, 7.713], [0.335, 1.472, 8.832], [4.855, 10.169, 7.64], [3.696, 0.195, 5.3], [9.905, 5.759, 12.953], [0.95, 10.071, 5.386], [1.196, 7.689, 12.783], [6.982, 8.707, 7.741], [5.445, 3.518, 6.57], [5.649, 8.616, 14.227], [4.728, 1.768, 11.158], [2.313, 3.588, 6.204], [0.058, 5.784, 7.979], [3.637, 6.865, 9.607], [2.503, 5.549, 12.418], [0.138, 5.9, 6.364], [1.889, 1.726, 8.436], [5.274, 7.024, 14.028], [4.656, 7.613, 8.545], [2.078, 7.102, 9.199], [2.275, 6.69, 13.514], [7.964, 3.789, 9.731], [2.177, 0.62, 5.76], [10.296, 10.442, 9.042], [7.12, 1.517, 10.687], [3.066, 9.926, 11.743], [9.405, 2.382, 11.41], [8.821, 9.131, 5.683], [3.919, 3.954, 6.112], [5.776, 3.847, 8.16], [0.394, 7.495, 6.014], [2.238, 0.575, 7.368], [6.264, 9.827, 5.5], [5.828, 0.589, 10.97], [7.304, 8.705, 6.128], [3.928, 2.457, 12.362], [0.71, 6.198, 9.429], [9.241, 8.14, 12.904], [9.171, 10.488, 10.18], [6.246, 5.668, 10.108], [4.344, 7.417, 10.954], [2.501, 4.699, 11.046], [7.601, 5.665, 6.21], [6.919, 4.729, 8.964], [9.658, 0.798, 11.561], [5.84, 10.381, 12.429], [7.612, 5.646, 7.832], [3.608, 5.241, 9.954], [9.173, 5.46, 5.763], [0.754, 0.643, 11.851], [2.057, 3.175, 7.751], [10.387, 9.056, 6.17], [1.09, 9.697, 9.798], [5.102, 0.3, 6.156], [5.797, 6.707, 11.265], [5.566, 8.991, 8.506], [1.1, 4.839, 10.237], [1.955, 0.109, 10.831], [7.906, 2.892, 11.091], [7.103, 7.134, 5.673], [5.408, 5.965, 12.708], [1.957, 2.213, 5.337], [10.276, 7.125, 12.142], [1.336, 4.87, 5.854], [5.742, 9.861, 9.888], [6.903, 7.801, 11.52], [2.743, 3.23, 11.603], [10.264, 7.005, 10.513], [2.596, 1.29, 9.83], [8.833, 0.14, 12.776], [2.916, 5.354, 19.62], [10.264, 0.659, 17.686], [5.004, 6.078, 15.342], [1.444, 6.976, 22.168], [6.188, 3.293, 15.613], [8.6, 1.636, 20.063], [8.443, 5.611, 23.644], [10.194, 4.312, 23.273], [4.946, 1.727, 22.171], [4.946, 5.608, 23.64], [7.652, 3.706, 17.007], [8.388, 6.851, 20.011], [4.46, 2.338, 15.191], [6.341, 9.634, 16.096], [6.692, 9.56, 23.27], [6.696, 4.315, 23.271], [5.311, 6.752, 19.77], [6.7, 0.933, 19.404], [6.692, 8.088, 21.878], [8.646, 4.443, 18.767], [1.443, 1.726, 22.172], [6.631, 7.959, 17.472], [1.442, 8.416, 23.693], [8.442, 0.358, 23.647], [4.995, 6.63, 17.22], [9.97, 0.299, 19.602], [10.192, 9.562, 23.271], [3.195, 2.837, 21.886], [10.194, 2.838, 21.885], [8.441, 8.417, 23.69], [4.947, 3.168, 23.697], [8.594, 2.009, 16.474], [3.144, 5.981, 17.708], [10.085, 7.945, 15.471], [1.412, 6.716, 20.095], [4.94, 0.358, 23.643], [10.194, 8.087, 21.881], [3.194, 8.089, 21.881], [10.48, 0.858, 15.234], [8.443, 6.976, 22.166], [10.137, 5.584, 19.38], [1.386, 4.248, 19.082], [4.943, 6.976, 22.166], [3.195, 4.312, 23.273], [0.208, 5.99, 17.513], [1.444, 5.607, 23.641], [4.343, 8.652, 16.74], [6.834, 8.204, 19.44], [8.41, 4.812, 15.491], [3.19, 3.244, 16.336], [8.997, 6.467, 14.568], [6.305, 5.239, 17.736], [8.445, 3.169, 23.697], [7.97, 9.561, 14.985], [10.191, 5.559, 21.685], [4.783, 1.556, 20.051], [8.444, 1.725, 22.173], [4.549, 4.219, 19.845], [1.443, 3.165, 23.7], [3.186, 0.31, 21.686], [6.696, 0.317, 17.593], [3.194, 5.561, 21.686], [10.189, 0.309, 21.688], [3.483, 0.193, 19.601], [4.943, 8.416, 23.694], [6.691, 0.31, 21.686], [6.392, 4.68, 19.67], [5.267, 9.578, 19.629], [1.441, 0.357, 23.645], [6.695, 5.56, 21.683], [6.696, 2.838, 21.884], [3.192, 9.563, 23.271], [7.324, 9.087, 12.93], [6.654, 2.849, 18.717], [3.39, 0.338, 17.542], [9.831, 9.703, 14.334], [6.546, 4.476, 13.903], [0.375, 2.896, 16.663], [1.492, 0.801, 19.941], [3.415, 1.438, 13.534], [3.049, 9.562, 16.732], [5.095, 0.446, 15.27], [1.137, 7.338, 16.49], [1.788, 6.153, 14.992], [4.786, 3.406, 13.411], [8.264, 9.652, 19.552], [2.586, 9.718, 15.298], [10.075, 1.616, 16.477], [7.348, 3.693, 12.365], [7.106, 6.686, 14.163], [3.644, 7.555, 13.709], [2.0, 8.825, 17.59], [3.985, 9.897, 13.498], [1.713, 4.299, 16.932]]}, "structure_after_r2SCAN": {"cell_angstrom": [10.5, 10.5, 29.0], "elements": "O O O O O O O O O O Si O O Si O Si O Si Si Si O O Si O Si Si O O O O O O O O O Si Si Si Si O O O O Si Si Si Si O O O O O O Si O Si Si Si O Si Si O O O Si O O O O O O O Hf O O Hf O O O Hf Hf O Hf O Hf Hf Hf Hf O Hf O O Hf O O O Hf Hf Hf O O O O O O O O O O O O Hf Hf O Hf Hf O O O Hf O O Hf O O O O O Hf O O O O O O Hf O O Hf O O O O Hf Sc O O Sc Sc O O O P O Sc O O O O P O O O O Sc Sc", "tags": "0000001010011001100101110011100000010111111100110101001010111010101111111112112222111122112121221122222111122212112212111111212121221221221122221111111111111111111111", "positions_angstrom": [[5.554, 1.892, 6.276], [6.562, 4.452, 5.768], [10.26, 9.547, 7.713], [0.335, 1.472, 8.832], [4.855, 10.169, 7.64], [3.696, 0.195, 5.3], [9.996, 5.757, 12.977], [0.95, 10.071, 5.386], [1.301, 7.644, 12.785], [6.982, 8.707, 7.741], [5.445, 3.518, 6.57], [5.775, 8.55, 14.124], [4.768, 1.746, 11.103], [2.313, 3.588, 6.204], [0.058, 5.784, 7.979], [3.666, 6.831, 9.598], [2.566, 5.491, 12.38], [0.138, 5.9, 6.364], [1.889, 1.726, 8.436], [5.399, 6.958, 13.974], [4.656, 7.613, 8.545], [2.111, 7.06, 9.184], [2.396, 6.633, 13.472], [8.004, 3.789, 9.675], [2.177, 0.62, 5.76], [10.296, 10.442, 9.042], [7.174, 1.516, 10.651], [3.104, 9.889, 11.704], [9.48, 2.382, 11.344], [8.821, 9.131, 5.683], [3.919, 3.954, 6.112], [5.776, 3.847, 8.16], [0.394, 7.495, 6.014], [2.238, 0.575, 7.368], [6.264, 9.827, 5.5], [5.884, 0.588, 10.93], [7.304, 8.705, 6.128], [3.989, 2.414, 12.331], [0.752, 6.151, 9.409], [9.354, 8.15, 12.812], [9.191, 10.467, 10.197], [6.247, 5.647, 10.096], [4.367, 7.383, 10.952], [2.55, 4.639, 11.008], [7.601, 5.665, 6.21], [6.919, 4.729, 8.964], [9.703, 0.805, 11.547], [5.912, 10.376, 12.389], [7.612, 5.646, 7.832], [3.649, 5.203, 9.928], [9.173, 5.46, 5.763], [0.788, 0.588, 11.866], [2.057, 3.175, 7.751], [10.387, 9.056, 6.17], [1.097, 9.69, 9.787], [5.102, 0.3, 6.156], [5.832, 6.693, 11.238], [5.566, 8.991, 8.506], [1.148, 4.781, 10.206], [1.983, 0.085, 10.812], [7.978, 2.886, 11.022], [7.103, 7.134, 5.673], [5.485, 5.913, 12.658], [1.957, 2.213, 5.337], [10.38, 7.091, 12.124], [1.336, 4.87, 5.854], [5.777, 9.85, 9.88], [6.946, 7.781, 11.467], [2.783, 3.181, 11.605], [10.336, 6.957, 10.511], [2.599, 1.283, 9.826], [8.874, 0.185, 12.777], [3.145, 5.059, 19.408], [10.666, 0.823, 17.532], [5.156, 6.006, 15.283], [1.775, 6.736, 21.969], [6.406, 3.145, 15.473], [8.922, 1.471, 19.877], [8.775, 5.371, 23.444], [10.525, 4.071, 23.073], [5.278, 1.487, 21.972], [5.278, 5.368, 23.441], [7.911, 3.55, 16.807], [8.707, 6.675, 19.827], [4.644, 2.235, 15.112], [6.524, 9.517, 15.975], [7.023, 9.32, 23.071], [7.028, 4.075, 23.072], [5.69, 6.589, 19.565], [7.023, 0.792, 19.21], [7.024, 7.848, 21.679], [8.927, 4.282, 18.552], [1.774, 1.486, 21.973], [6.924, 7.825, 17.294], [1.774, 8.176, 23.494], [8.773, 0.118, 23.448], [5.264, 6.504, 17.176], [10.329, 0.202, 19.37], [10.523, 9.322, 23.072], [3.526, 2.597, 21.687], [10.525, 2.598, 21.685], [8.772, 8.177, 23.491], [5.279, 2.928, 23.498], [8.896, 1.898, 16.196], [3.396, 5.867, 17.6], [10.296, 7.97, 15.389], [1.739, 6.471, 19.925], [5.272, 0.118, 23.443], [10.525, 7.847, 21.682], [3.525, 7.849, 21.681], [10.84, 0.754, 15.074], [8.775, 6.736, 21.966], [10.424, 5.408, 19.159], [1.571, 4.078, 18.786], [5.274, 6.736, 21.967], [3.526, 4.071, 23.074], [0.442, 6.038, 17.359], [1.776, 5.367, 23.442], [4.59, 8.549, 16.706], [7.208, 8.067, 19.252], [8.598, 4.798, 15.414], [3.434, 3.236, 16.23], [9.091, 6.502, 14.567], [6.572, 5.076, 17.538], [8.776, 2.928, 23.498], [8.136, 9.4, 14.867], [10.522, 5.319, 21.486], [5.1, 1.355, 19.865], [8.775, 1.485, 21.973], [4.857, 4.041, 19.64], [1.774, 2.925, 23.501], [3.518, 0.07, 21.487], [7.018, 0.224, 17.398], [3.525, 5.32, 21.487], [10.521, 0.069, 21.488], [3.799, -0.008, 19.426], [5.275, 8.176, 23.495], [7.022, 0.07, 21.487], [6.696, 4.518, 19.463], [5.609, 9.403, 19.419], [1.772, 0.117, 23.446], [7.027, 5.32, 21.484], [7.028, 2.598, 21.684], [3.524, 9.323, 23.072], [7.435, 9.087, 12.831], [6.954, 2.687, 18.537], [3.671, 0.293, 17.375], [10.005, 9.677, 14.19], [6.655, 4.436, 13.837], [0.602, 2.975, 16.244], [1.831, 0.697, 19.808], [3.522, 1.367, 13.503], [3.3, 9.449, 16.716], [5.228, 0.318, 15.177], [1.359, 7.437, 16.389], [1.953, 6.072, 14.966], [4.883, 3.35, 13.358], [8.665, 9.492, 19.274], [2.686, 9.433, 15.332], [10.404, 1.63, 16.227], [7.442, 3.696, 12.291], [7.214, 6.616, 14.087], [3.762, 7.487, 13.673], [2.326, 8.776, 17.725], [4.107, 9.824, 13.415], [1.949, 4.384, 16.565]]}, "run_times": ["melt and quench of 2 cells with the learned potential PET-MAD, 64 runs (166 atoms): 2,189 to 5,757 s each on 4 vCPUs (AMD EPYC, Intel Xeon).", "r²SCAN relaxation, 128 runs (166 atoms): 149 to 872 s each on 16 vCPUs (AMD EPYC, Intel Xeon).", "HSE06 single point, 4 runs (166 atoms): 520 to 951 s each on 16 vCPUs (AMD EPYC, Intel Xeon)."]}